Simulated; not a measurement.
{"formula": "ZnWO4", "space_group": "P2/c", "property": "the phonon spectrum, its stability, and the vibrational entropy and zero-point energy", "method": {"name": "harmonic phonons, starting from the crystal as relaxed in r²SCAN", "program": "dft", "settings": {"functional": "PBEsol"}, "run_in": "PBEsol", "as_run": ["The crystal was first relaxed again in that method, from 10.96 to 10.90 Å³ per atom.", "The LO–TO splitting is from Born charges and ε∞ found by perturbation theory with PBEsol."], "by_quantity": ["standard entropy: PBEsol, harmonic, at 298 K, on the crystal relaxed again in that", "heat capacity: PBEsol, harmonic, at constant volume, at 298 K, on the crystal relaxed again in that", "highest phonon at Γ without LO–TO splitting: PBEsol, harmonic, on the crystal relaxed again in that"], "in_general": "Force constants come from frozen waves, after relaxing the crystal again if the functional is another, and the LO–TO splitting from Born charges. Anharmonicity is left out, so a structure that heat keeps stable can have imaginary modes. Soft modes depend strongly on the cell, and therefore on the functional. Nine in ten simple crystals' entropies lie within 6% of measured ones (76 tests; CRC Handbook; Robie and Hemingway, 1995). The DFT code gives the forces and Born charges. Our own scripts find the force constants and frequencies at the calculated wavevectors. phonopy interpolates between them, and the scripts sum over its modes."}, "notes": ["Harmonic phonons with PBEsol, by frozen waves at 10 distinct wavevectors, interpolated by phonopy from a superlattice that is at least 13 Å across. The crystal was first relaxed again in that method, from 10.96 to 10.90 Å³ per atom. The LO–TO splitting is from Born charges and ε∞ found by perturbation theory with PBEsol.", "Dispersion: every mode's frequency in cm⁻¹ along three lines from Γ, in the reciprocal axes of the conventional cell, up to the wave that doubles the primitive cell. A point with * is interpolated. At ζ = 0 the modes have the field of a long wave along that line."], "structure": {"cell": {"a": 4.675, "b": 5.725, "c": 4.912, "beta": 90.57}, "sites": [["Zn", "2e", 0, 0.1797, 0.25], ["W", "2f", 0.5, 0.683, 0.25], ["O", "4g", 0.2438, 0.124, 0.5969], ["O", "4g", 0.2832, 0.394, 0.0635]], "relaxed_in": "r²SCAN", "starting_structure": "a measured one from the Crystallography Open Database"}, "values": {"has_no_imaginary_phonon_by_PBEsol": true, "lowest_optical_phonon_at_Γ_(negative_if_imaginary)_by_PBEsol_in_cm⁻¹": 87, "highest_phonon_at_Γ_without_the_LO_shift_by_PBEsol_in_cm⁻¹": 880, "lowest_phonon_among_the_waves_that_double_the_cell_(negative_if_imaginary)_by_PBEsol_in_cm⁻¹": 47, "most_imaginary_phonon_(negative_or_0_if_there_is_none)_by_PBEsol_in_cm⁻¹": 0, "top_of_the_phonon_spectrum_by_PBEsol_in_cm⁻¹": 891, "mean_phonon_frequency_by_PBEsol_in_cm⁻¹": 370, "ratio_of_the_lowest_phonon_gap's_upper_edge_to_its_lower_(1_if_there_is_no_gap)_by_PBEsol": 1, "zero-point_energy_by_PBEsol_in_meV_per_atom": 68.7, "vibrational_entropy_at_298_K_by_PBEsol_in_J/(K·mol_of_atoms)": 19.9, "harmonic_heat_capacity_at_298_K_by_PBEsol_in_J/(K·mol_of_atoms)": 18.8}, "notes_on_the_results": {"notes": ["Structure in PBEsol: {\"group\": \"P2/c\", \"cell\": {\"a\": 4.665, \"b\": 5.716, \"c\": 4.907, \"beta\": 90.59}, \"sites\": [[\"Zn\", \"2e\", 0, 0.1779, 0.25], [\"W\", \"2f\", 0.5, 0.6813, 0.25], [\"O\", \"4g\", 0.2426, 0.1239, 0.597], [\"O\", \"4g\", 0.283, 0.3943, 0.0652]]} Neighbours: Zn has 6 O (2 at 2.03, 2 at 2.06 and 2 at 2.20 Å) [ZnO₆ octahedron, angles 77 to 105°]. W has 6 O (2 at 1.80, 2 at 1.91 and 2 at 2.13 Å) [WO₆ octahedron, uneven bonds, angles 75 to 103°]. O1 has 1 W at 1.80 Å and 2 Zn at 2.06 and 2.20 Å. O2 has 2 W at 1.91 and 2.13 Å and 1 Zn at 2.03 Å. The shortest Zn–Zn distance is 3.19 Å, W–W 3.21 Å and Zn–W 3.46 Å.", "Stability: no mode is imaginary at the wavevectors that were calculated, and the interpolation finds none between them, though it can miss a weak instability to a uniform strain.", "At Γ the optical modes are at 87, 119, 139, 140, 155, 166, 173, 186, 192, 236, 256, 269, 270, 271, 305, 311, 329, 331, 351, 393, 420, 448, 499, 502, 532, 538, 647, 651, 695, 742, 771, 840 and 880 cm⁻¹. That is without the field of a longitudinal wave, which raises no mode above the highest. The whole spectrum's top is 891 cm⁻¹.", "On the zone's boundary, where a wave doubles the cell, the lowest mode at each point is 47 cm⁻¹ at q = (0, 1/2, 0), 69 cm⁻¹ at q = (1/2, 0, 0), 73 cm⁻¹ at q = (1/2, 1/2, 0), 87 cm⁻¹ at q = (0, 0, 1/2), 87 cm⁻¹ at q = (1/2, 0, 1/2), 90 cm⁻¹ at q = (1/2, 1/2, 1/2) and 92 cm⁻¹ at q = (0, 1/2, 1/2). The softest has 69% of its kinetic energy on W and 23% on Zn, and moves the atoms mostly along a. Here q is in the reciprocal axes of the conventional cell.", "The spectrum has no gap wider than 6 cm⁻¹.", "The mean frequency is 370 cm⁻¹. By element it is 162 for Zn, 191 for W and 466 for O. At 298 K the root-mean-square displacement along one axis, averaged over all directions, is 0.086 Å for Zn, 0.065 Å for W and 0.083 Å for O.", "The zero-point energy is 68.7 meV per atom, and the vibrational free energy, with it, is 40 meV per atom at 298 K, −47 at 600 K and −218 at 1000 K. At 298 K the entropy is 19.9 and the heat capacity at constant volume 18.8 J/(K·mol of atoms), which is 75% of 3R. These leave out anharmonicity and thermal expansion.", "Along (ζ, 0, 0), ζ = 0: 0 (×3), 87, 119, 140, 155, 155, 166, 186, 192, 198, 236, 269, 270, 271, 302, 305, 311, 329, 331, 351, 393, 420, 461, 499, 502, 532, 559, 647, 651, 695, 771, 840, 858, 880; ζ = 1/4*: 38, 48, 89, 90, 122, 136, 158, 162, 167, 183, 192, 197, 231, 258, 261, 273, 286, 292, 299, 328, 338, 376, 391, 422, 451, 472, 503, 537, 578, 652, 669, 684, 747, 848, 851, 882; ζ = 1/2: 69, 76, 78, 129, 130, 131, 156, 161, 173, 183, 192, 206, 226, 237, 258, 266, 269, 272, 310, 330, 332, 393, 396, 418, 438, 444, 503, 542, 605, 662, 665, 681, 722, 847, 855, 882.", "Along (0, ζ, 0), ζ = 0: 0 (×3), 87, 119, 139, 140, 166, 173, 183, 186, 192, 236, 256, 269, 270, 271, 305, 318, 331, 351, 367, 393, 427, 448, 499, 532, 536, 538, 651, 695, 737, 742, 771, 874, 880; ζ = 1/4*: 25, 34, 69, 85, 125, 130, 151, 164, 174, 179, 183, 190, 241, 254, 267, 276, 283, 296, 307, 346, 352, 376, 390, 425, 435, 493, 526, 539, 544, 654, 696, 737, 740, 767, 868, 886; ζ = 1/2: 47, 56, 78, 112, 113, 147, 155, 158, 161, 165, 186, 190, 243, 249, 265, 284, 288, 295, 321, 330, 369, 373, 394, 421, 424, 485, 522, 539, 548, 655, 699, 737, 740, 763, 862, 890.", "Along (0, 0, ζ), ζ = 0: 0 (×3), 87, 119, 139, 140, 155, 166, 176, 186, 192, 249, 269, 270, 271, 305, 311, 329, 331, 339, 351, 393, 420, 448, 499, 502, 532, 647, 651, 679, 695, 771, 806, 840, 880; ζ = 1/4*: 48, 49, 95, 107, 120, 124, 138, 151, 161, 185, 195, 201, 244, 255, 262, 267, 279, 305, 328, 341, 347, 352, 390, 415, 451, 484, 508, 531, 639, 669, 670, 694, 781, 802, 846, 872; ζ = 1/2: 87 (×2), 101 (×2), 123 (×2), 156 (×2), 179 (×2), 199 (×2), 236 (×2), 252 (×2), 292 (×2), 328 (×2), 353 (×2), 403 (×2), 461 (×2), 523 (×2), 646 (×2), 689 (×2), 793 (×2), 859 (×2)."]}, "run_times": {"this_calculation": ["PBEsol single point, 87 runs: from 3 s (12 atoms, 72 k-points) to 76 s (24 atoms, 4×4×4 k-mesh) on 4 vCPUs, summing to 41 min.", "PBEsol single point, 37 runs (48 atoms, 32 k-points): 13 to 53 s each on 16 vCPUs, summing to 15 min.", "PBEsol relaxation (12 atoms, 72 k-points, 8 steps): 18 s on 4 vCPUs (Intel Xeon).", "PBEsol single point with band energies, 2 runs (12 atoms, 72 k-points): 10 s (bands at 139 k-points) and 17 s (bands at 49 k-points) on 4 vCPUs (Intel Xeon).", "PBEsol DFPT permittivity and Born charges with their ground state (12 atoms, 108 k-points, 144-point k-mesh for the field's response in a reduced basis): 1.8 min on 16 vCPUs (Intel Xeon).", "phonopy, phonon spectrum and thermal properties from given force constants (12 atoms): 4 s on 4 vCPUs (AMD EPYC).", "phonopy, phonon dispersion from given force constants (12 atoms): 2 s on 4 vCPUs (AMD EPYC).", "Together these used 7.3 vCPU-hours."]}}